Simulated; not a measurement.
{"formula": "MgInAlF6", "space_group": "P312", "property": "phonon spectrum", "method": {"name": "harmonic phonons by finite displacements in r²SCAN", "program": "The DFT code for the forces and phonopy 4.13 for the dynamical matrices, with our own scripts for the force constants, their interpolation and the sums", "known_error": "In our tests of r²SCAN on insulators without moments, the highest optical frequency at Γ, without any longitudinal shift, was typically 1.3% from the measured one (91 crystals) and the entropy at 298 K 1.2% (62), with nine in ten within about 6 and 4%, but one soft polar mode was 30% too low. Those tests had phonopy's usual interpolation, and not this one, which hasn't been tested against measurement. It's least sure for the softest sound waves, which it can make too stiff or too soft, and so for the displacements, above all in layers, chains or molecules."}, "notes": ["The force constants are from frozen waves at 4 distinct wavevectors, on a superlattice that is at least 10 Å across.", "The LO–TO splitting is from Born charges and ε∞ found by perturbation theory with r²SCAN.", "The optical frequencies at Γ are without the shift of the longitudinal modes.", "The sums over the modes are given whether or not the crystal survives to each temperature, and leave out anharmonicity and thermal expansion.", "An instability between the calculated wavevectors could be missed, as could a weak one to a uniform strain.", "The Debye temperature is that of a Debye spectrum with the same mean frequency, and can lie far from the usual one, which rests on the sound waves.", "The remaining notes are on the crystal's structure and ground state.", "The gap of a halide in r²SCAN is typically 25 to 35% too narrow, by our tests."], "values": {"has_imaginary_modes": false, "highest_frequency_cm-1": 684, "optical_frequencies_at_gamma_cm-1": [55, 56, 56, 148, 148, 159, 219, 250, 251, 251, 326, 326, 366, 366, 407, 407, 445, 450, 457, 457, 534, 575, 575, 576], "highest_longitudinal_frequency_at_gamma_cm-1": 683, "frequencies_at_zone_boundary_cm-1": {"M": [36, 44, 55, 59, 100, 109, 152, 181, 192, 195, 205, 264, 268, 281, 356, 358, 382, 404, 409, 436, 458, 468, 480, 547, 552, 584, 647], "L": [39, 43, 47, 55, 95, 106, 151, 185, 190, 193, 202, 256, 269, 277, 359, 362, 388, 393, 414, 443, 463, 465, 479, 544, 555, 591, 616], "A": [41, 41, 43, 43, 86, 103, 147, 147, 171, 214, 256, 256, 258, 330, 330, 372, 372, 406, 406, 444, 455, 455, 460, 533, 571, 571, 684]}, "dispersion_cm-1": {"(ζ, 0, 0)": {"ζ = 0": [0, 0, 0, 55, 56, 81, 148, 148, 159, 219, 250, 251, 251, 326, 340, 366, 370, 407, 410, 445, 450, 457, 503, 534, 575, 576, 642], "ζ = 1/4*": [24, 38, 58, 59, 70, 123, 138, 153, 162, 208, 209, 264, 287, 321, 325, 362, 374, 399, 414, 442, 457, 460, 492, 541, 563, 580, 644], "ζ = 1/2": [36, 44, 55, 59, 100, 109, 152, 181, 192, 195, 205, 264, 268, 281, 356, 358, 382, 404, 409, 436, 458, 468, 480, 547, 552, 584, 647]}, "(ζ, ζ, 0)": {"ζ = 0": [0, 0, 0, 55, 56, 81, 148, 148, 159, 219, 250, 251, 251, 326, 340, 366, 370, 407, 410, 445, 450, 457, 503, 534, 575, 576, 642], "ζ = 1/3*": [42, 50, 50, 90, 98, 123, 156, 166, 175, 194, 197, 265, 279, 311, 328, 363, 393, 395, 396, 446, 452, 469, 477, 538, 556, 611, 627], "ζ = 1/2": [36, 44, 55, 59, 100, 109, 152, 181, 192, 195, 205, 264, 268, 281, 356, 358, 382, 404, 409, 436, 458, 468, 480, 547, 552, 584, 647]}, "(0, 0, ζ)": {"ζ = 0": [0, 0, 0, 56, 56, 128, 148, 148, 165, 219, 251, 251, 256, 326, 326, 366, 366, 407, 407, 445, 457, 457, 460, 534, 575, 575, 683], "ζ = 1/4*": [22, 23, 52, 52, 53, 121, 148, 148, 168, 216, 253, 254, 257, 328, 328, 369, 369, 406, 407, 445, 456, 456, 460, 533, 572, 574, 684], "ζ = 1/2": [41, 41, 43, 43, 86, 103, 147, 147, 171, 214, 256, 256, 258, 330, 330, 372, 372, 406, 406, 444, 455, 455, 460, 533, 571, 571, 684]}}, "density_of_states": {"bin_width_cm-1": 40, "percent_of_modes": [3, 12, 5, 8, 8, 4, 6, 4, 5, 10, 4, 13, 2, 5, 5, 3, 1, 0]}, "mean_frequency_cm-1": 304, "mean_frequency_by_element_cm-1": {"Mg": 348, "In": 51, "Al": 455, "F": 313}, "debye_temperature_of_the_mean_frequency_K": 583, "widest_gap_cm-1": 30, "branch_groups": [{"branches": 19, "range_cm-1": [0, 422], "kinetic_energy_percent": {"F": 69, "In": 16}}, {"branches": 4, "range_cm-1": [436, 503], "kinetic_energy_percent": {"F": 74, "Mg": 22}}, {"branches": 4, "range_cm-1": [533, 684], "kinetic_energy_percent": {"F": 48, "Al": 46}}], "zero_point_energy_meV_per_atom": 56.5, "vibrational_free_energy_meV_per_atom": {"50 K": 56, "100 K": 53, "200 K": 39, "298 K": 18, "600 K": -86, "1000 K": -280}, "vibrational_entropy_J_per_K_mol_atoms": {"50 K": 3.5, "100 K": 8.3, "200 K": 17.4, "298 K": 24.7, "600 K": 40.2, "1000 K": 52.5}, "isochoric_heat_capacity_J_per_K_mol_atoms": {"50 K": 4.9, "100 K": 9.5, "200 K": 16.6, "298 K": 20.2, "600 K": 23.5, "1000 K": 24.4}, "isochoric_specific_heat_at_298_K_J_per_g_K": 0.649, "mean_on_site_force_constant_N_per_m": {"Mg": 203, "In": 24, "Al": 391, "F": 136}, "rms_displacement_along_one_axis_at_298_K_Å": {"Mg": 0.112, "In": 0.179, "Al": 0.106, "F": 0.13}, "rms_displacement_along_one_axis_at_0_K_Å": {"Mg": 0.054, "In": 0.057, "Al": 0.049, "F": 0.065}, "rms_displacement_by_axis_at_298_K_Å": {"Mg": {"c": 0.135, "perpendicular to c": 0.099}, "In": {"c": 0.186, "perpendicular to c": 0.175}, "Al": {"c": 0.124, "perpendicular to c": 0.096}, "F": {"c": 0.143, "perpendicular to c": 0.123}}}, "structure": {"cell": {"a": 5.108, "c": 6.015}, "sites": [["Mg", "1a", 0, 0, 0], ["In", "1d", "1/3", "2/3", 0.5], ["Al", "1e", "2/3", "1/3", 0], ["F", "6l", 0.3584, 0.0568, 0.8297]], "relaxed_in": "r²SCAN", "starting_structure": "a calculated one from the Alexandria database"}, "ground_state": {"method": "r²SCAN", "program": "dft", "energy_above_hull_meV_per_atom": 49, "magnetic_order": "none"}, "notes_on_the_results": {"notes": ["For the interpolation, each force constant, apart from the dipoles' part, which is summed by Ewald's method, is shared among its pair's periodic images, with weights that fall as the seventh power of their distance, and the shares are then adjusted to meet Born and Huang's conditions of rotational invariance and zero stress. That leaves the modes at the superlattice's own wavevectors as they were calculated.", "The zone's boundary is listed only where a wave doubles the cell. The softest mode there has 88% of its kinetic energy on In. In moves furthest.", "The dispersion's lines are in the reciprocal axes of the conventional cell, and run from Γ up to the wave that doubles the primitive cell. A point with * is interpolated, which is least sure for the lowest branches, and can make a real mode imaginary, or an imaginary one real. At ζ = 0 the longitudinal modes have their shift for that direction."]}, "run_times": {"this_property": ["r²SCAN single point, 47 runs: from 9 s (9 atoms, 96 k-points) to 26 s (18 atoms, 48 k-points) on 4 vCPUs (AMD EPYC), summing to 15 min.", "r²SCAN DFPT permittivity and Born charges with their ground state (9 atoms, 81 k-points, further k-points of its own for the field's response): 19 s on 4 vCPUs (AMD EPYC).", "phonopy, phonon spectrum and thermal properties from given force constants (9 atoms): 2 s on 4 vCPUs (Intel Xeon).", "phonopy, phonon spectrum and thermal properties from given force constants (9 atoms): 15 s on 1 vCPU (Intel Xeon).", "phonopy, phonon density of states from given force constants (9 atoms): 6 s on 1 vCPU (Intel Xeon).", "phonopy, phonon dispersion from given force constants (9 atoms): 1 s on 1 vCPU (Intel Xeon).", "Together these used 60 vCPU-minutes."]}}